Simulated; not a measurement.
{"formula": "MgAu5Zn4", "space_group": "P4/mmm", "property": "plasma frequency and Fermi velocity", "method": {"name": "r²SCAN", "program": "The DFT code and BoltzTraP2 26.3.1", "known_error": "In our tests on 28 metals, its plasma frequencies missed the measured ones by 13% in the median and were mostly too high, most of all in the magnets Fe and FeSn, at 1.7 and 2.6 times the measured."}, "notes": ["BoltzTraP2 interpolated the bands from 2079 irreducible k-points. The sums over the Fermi surface are at 300 K, without spin–orbit coupling. The plasma frequency is Drude's, unscreened. All electrons are taken to have one mean free path λ, which isn't calculated. Correlations that make electrons heavier are left out."], "values": {"plasma_frequency_eV": 8.37, "rms_fermi_velocity_1e5_m_per_s": 13.7, "resistivity_times_mean_free_path_1e-16_ohm_m2": 9.86, "lowest_plasma_frequency_eV": 7.43, "highest_plasma_frequency_eV": 8.81, "resistivity_times_mean_free_path_along_best_axis_1e-16_ohm_m2": 8.96, "resistivity_times_mean_free_path_along_worst_axis_1e-16_ohm_m2": 12.3}, "structure": {"cell": {"a": 3.165, "c": 15.959}, "sites": [["Mg", "1a", 0, 0, 0], ["Au", "1d", 0.5, 0.5, 0.5], ["Au", "2h", 0.5, 0.5, 0.1087], ["Au", "2h", 0.5, 0.5, 0.3039], ["Zn", "2g", 0, 0, 0.2061], ["Zn", "2g", 0, 0, 0.4015]], "relaxed_in": "r²SCAN", "starting_structure": "a calculated one from the Alexandria database"}, "ground_state": {"method": "r²SCAN", "program": "dft", "energy_above_hull_meV_per_atom": 10, "magnetic_order": "none"}, "notes_on_the_results": {"notes": ["The plasma frequency is 8.81 eV in the ab plane and 7.43 along c, with a root mean square of 8.37. On their own k-mesh, these sums have 0.23 states per eV and atom at the Fermi level.", "The resistivity times λ is 8.96 × 10⁻¹⁶ Ω m² in the ab plane and 12.3 along c, with a harmonic mean of 9.86."]}, "run_times": {"this_property": ["r²SCAN single point with band energies (10 atoms, 324 k-points, bands at 63 k-points): 22 s on 4 vCPUs (AMD EPYC).", "r²SCAN single point with band energies, 11 runs (10 atoms, 324 k-points): from 8 s (bands at 144 k-points) to 24 s (bands at 320 k-points) on 16 vCPUs, summing to 3.0 min.", "BoltzTraP2, band interpolation and Boltzmann transport, 5 runs (10 atoms): from 15 s (6 bands, 63 irreducible k-points) to 58 s (8 bands, 2,079 irreducible k-points) on 4 vCPUs (AMD EPYC), summing to 2.2 min.", "Together these used 58 vCPU-minutes."]}}